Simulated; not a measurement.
{"formula": "Ag4In3", "space_group": "I4/mmm", "property": "plasma frequency and Fermi velocity", "method": {"name": "r²SCAN", "program": "The DFT code and BoltzTraP2 26.3.1", "known_error": "In our tests on 28 metals, its plasma frequencies missed the measured ones by 13% in the median and were mostly too high, most of all in the magnets Fe and FeSn, at 1.7 and 2.6 times the measured."}, "notes": ["BoltzTraP2 interpolated the bands from 2299 irreducible k-points. The sums over the Fermi surface are at 300 K, without spin–orbit coupling. The plasma frequency is Drude's, unscreened. All electrons are taken to have one mean free path λ, which isn't calculated. Correlations that make electrons heavier are left out."], "structure": {"cell": {"a": 3.659, "c": 20.95}, "sites": [["Ag", "4e", 0, 0, 0.1391], ["Ag", "4e", 0, 0, 0.429], ["In", "2a", 0, 0, 0], ["In", "4e", 0, 0, 0.2925]], "relaxed_in": "r²SCAN", "starting_structure": "a calculated one from the Alexandria database"}, "values": {"plasma_frequency_eV": 6.91, "rms_fermi_velocity_1e5_m_per_s": 11.2, "resistivity_times_mean_free_path_1e-16_ohm_m2": 12.4, "lowest_plasma_frequency_eV": 6.32, "highest_plasma_frequency_eV": 7.19, "resistivity_times_mean_free_path_along_best_axis_1e-16_ohm_m2": 11.3, "resistivity_times_mean_free_path_along_worst_axis_1e-16_ohm_m2": 15.4}, "ground_state": {"method": "r²SCAN", "program": "dft", "energy_above_hull_meV_per_atom": 44, "magnetic_order": "none"}, "notes_on_the_results": {"notes": ["The plasma frequency is 7.19 eV in the ab plane and 6.32 along c, with a root mean square of 6.91. On their own k-mesh, these sums have 0.29 states per eV and atom at the Fermi level.", "The resistivity times λ is 11.3 × 10⁻¹⁶ Ω m² in the ab plane and 15.4 along c, with a harmonic mean of 12.4."]}, "run_times": {"this_property": ["r²SCAN single point with band energies, 2 runs (7 atoms, 324 k-points): 14 s (bands at 72 k-points) and 20 s (bands at 157 k-points) on 4 vCPUs (AMD EPYC).", "r²SCAN single point with band energies, 8 runs (7 atoms, 324 k-points): from 9 s (bands at 320 k-points) to 24 s (bands at 1,149 k-points) on 16 vCPUs (AMD EPYC), summing to 2.0 min.", "BoltzTraP2, band interpolation and Boltzmann transport, 5 runs (7 atoms): from 16 s (6 bands, 335 irreducible k-points) to 73 s (6 bands, 2,299 irreducible k-points) on 4 vCPUs (AMD EPYC), summing to 2.5 min.", "Together these used 44 vCPU-minutes."]}}